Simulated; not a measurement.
{"material": "CuAu(101) on TiSi₂(001) (C49 structure)", "family": "metal films on silicides and a germanide", "design": {"metal": "CuAu(101)", "substrate": "C49-TiSi2(001)"}, "interface": "CuAu(101) on TiSi₂(001) (C49 structure)", "metal_structure": "L1₀", "model": "A clean film on a clean face, at 0 K. It is strained to a common cell with at least six of its atoms to a layer, and never to a smaller one or a multiple of that, even where the two lattices match, so it usually meets the face at many different sites. The work of adhesion is the work to part them, or twice the metal's surface energy if that is less. The contact angle follows from it by the Young–Dupré equation.", "method": "r²SCAN+rVV10 with PAW at 450 eV, in the DFT code. The learned potential PET-MAD searched for the face's reconstruction and the film's placing, and DFT relaxed the lowest that it found, with the ceramic's lower half held and the film's outer layers rigid. There is no dipole correction. Each material's crystal and surface energy, and an insulator's band edges, were calculated once beforehand, and aren't among this design's timed runs.", "check_against_measurements": {"summary": "No measurement of wetting was found for these crystals, so the values are unchecked. On insulating oxides and halides, the same method's changes were 0.73 J/m² off, against 0.84 for predicting none.", "properties": {}}, "known_limit": "The work to part is the strained film's, while the metal's surface energy is the unstrained one. The contact angle, the cap on the work of adhesion and any interface energy therefore mix the two, and may be biased where the strain changes the film's area by over 5%, as it does in this cell. The size of that bias wasn't calculated.", "warnings": ["The film is perfectly ordered, and none of its elements is let gather at a face. Its contact angle is only formal."], "work_of_adhesion_J_per_m2": 2.67, "work_to_part_J_per_m2": 2.67, "work_to_part_before_sides_relax_J_per_m2": 3.2, "work_to_part_by_PET_MAD_J_per_m2": 2.24, "given_back_as_sides_relax_J_per_m2": {"film": 0.42, "ceramic": 0.11}, "contact_angle_degrees": 26, "metal_surface_energy_J_per_m2": 1.41, "ceramic_surface_energy_mean_of_both_faces_J_per_m2": 1.88, "first_layer_above_highest_ceramic_atom_angstrom": 2.02, "first_layer_to_nearest_ceramic_atom": {"Au–Ti": {"least_angstrom": 2.7, "mean_angstrom": 3.33, "film_atoms": 4, "film_atoms_near_the_least": 1, "near_means_within_angstrom": 0.35}, "Au–Si": {"least_angstrom": 2.41, "mean_angstrom": 2.85, "film_atoms": 4, "film_atoms_near_the_least": 2, "near_means_within_angstrom": 0.35}, "Cu–Ti": {"least_angstrom": 2.63, "mean_angstrom": 2.82, "film_atoms": 4, "film_atoms_near_the_least": 3, "near_means_within_angstrom": 0.35}, "Cu–Si": {"least_angstrom": 2.29, "mean_angstrom": 2.36, "film_atoms": 4, "film_atoms_near_the_least": 4, "near_means_within_angstrom": 0.35}}, "in_the_top_angstrom_of_a_cell_of_the_bare_face": "2 Si and 1 Ti", "area_angstrom2": 47.4, "film_principal_strains": [-0.0251, -0.0577], "angle_as_laid_between_film_shortest_in_plane_bond_and_face_shortest_repeat_degrees": 19.2, "k_mesh": [4, 4, 1], "crystals": ["TiSi₂ is indexed in Cmcm, with a = 3.521 Å, b = 13.469 Å, c = 3.562 Å, as DFT relaxed it. It started from the Materials Project's entry mp-1077503, which PET-MAD relaxed first.", "CuAu is indexed in P4/mmm, with a = 2.845 Å, c = 3.533 Å, as DFT relaxed it. It started from the Crystallography Open Database's entry 9004223, which PET-MAD relaxed first."], "structure_relaxed_by_PET_MAD": {"cell_angstrom": [[-6.07, 3.407, 0.0], [-1.781, -6.814, 0.0], [0.0, 0.0, 29.215]], "elements": ["Ti", "Ti", "Si", "Si", "Si", "Si", "Ti", "Ti", "Si", "Si", "Si", "Si", "Ti", "Ti", "Si", "Si", "Si", "Si", "Ti", "Ti", "Si", "Si", "Si", "Si", "Ti", "Ti", "Si", "Si", "Si", "Si", "Ti", "Ti", "Si", "Si", "Si", "Si", "Cu", "Cu", "Cu", "Cu", "Au", "Au", "Au", "Au", "Cu", "Cu", "Cu", "Cu", "Au", "Au", "Au", "Au", "Cu", "Cu", "Cu", "Cu", "Au", "Au", "Au", "Au", "Cu", "Cu", "Cu", "Cu", "Au", "Au", "Au", "Au"], "positions_angstrom": [[-2.21, -3.063, 5.693], [-1.319, 0.344, 5.693], [-6.806, -1.861, 5.5], [-5.915, 1.546, 5.5], [-3.703, -0.853, 5.622], [-4.594, -4.26, 5.622], [-5.654, -0.342, 7.372], [-6.545, -3.749, 7.372], [-1.193, -1.508, 7.392], [-2.084, -4.915, 7.392], [-4.157, -2.554, 7.321], [-3.267, 0.853, 7.321], [-2.233, -3.056, 9.174], [-1.342, 0.351, 9.174], [-6.643, -1.903, 9.174], [-5.752, 1.504, 9.174], [-3.708, -0.85, 9.174], [-4.599, -4.257, 9.174], [-5.617, -0.348, 10.947], [-6.513, -3.761, 10.924], [-1.214, -1.488, 10.94], [-2.122, -4.925, 10.937], [-4.151, -2.547, 10.927], [-3.243, 0.85, 10.947], [-2.226, -3.056, 12.642], [-1.324, 0.33, 12.718], [-6.676, -1.909, 12.73], [-5.787, 1.522, 12.746], [-3.698, -0.851, 12.761], [-4.609, -4.232, 12.725], [-5.631, -0.362, 14.415], [-6.5, -3.741, 14.486], [-1.222, -1.757, 14.631], [-2.104, -4.777, 14.528], [-4.03, -2.593, 14.505], [-3.227, 0.901, 14.451], [-11.994, -7.629, 16.244], [-9.116, -3.155, 15.748], [-12.963, -5.253, 16.519], [-14.096, -2.379, 16.618], [-11.634, -2.966, 16.81], [-10.473, -5.425, 16.97], [-12.744, -0.357, 17.194], [-9.37, -8.001, 16.864], [-12.045, -1.708, 19.326], [-11.024, -4.165, 19.283], [-15.009, -5.838, 19.365], [-9.958, -6.802, 19.261], [-9.601, -2.088, 18.661], [-8.51, -4.622, 19.143], [-12.435, -6.331, 19.043], [-13.512, -3.781, 18.905], [-11.451, -7.407, 21.499], [-8.597, -3.148, 21.499], [-12.523, -4.851, 21.499], [-13.595, -2.296, 21.499], [-11.096, -2.722, 21.499], [-10.024, -5.277, 21.499], [-13.95, -6.981, 21.499], [-15.022, -4.426, 21.499], [-11.214, -1.263, 23.715], [-10.142, -3.818, 23.715], [-14.068, -5.522, 23.715], [-9.07, -6.373, 23.715], [-10.497, -8.503, 23.715], [-13.713, -0.837, 23.715], [-11.569, -5.948, 23.715], [-12.641, -3.392, 23.715]]}, "structure_relaxed_by_DFT": {"cell_angstrom": [[-6.07, 3.407, 0.0], [-1.781, -6.814, 0.0], [0.0, 0.0, 29.215]], "elements": ["Ti", "Ti", "Si", "Si", "Si", "Si", "Ti", "Ti", "Si", "Si", "Si", "Si", "Ti", "Ti", "Si", "Si", "Si", "Si", "Ti", "Ti", "Si", "Si", "Si", "Si", "Ti", "Ti", "Si", "Si", "Si", "Si", "Ti", "Ti", "Si", "Si", "Si", "Si", "Cu", "Cu", "Cu", "Cu", "Au", "Au", "Au", "Au", "Cu", "Cu", "Cu", "Cu", "Au", "Au", "Au", "Au", "Cu", "Cu", "Cu", "Cu", "Au", "Au", "Au", "Au", "Cu", "Cu", "Cu", "Cu", "Au", "Au", "Au", "Au"], "positions_angstrom": [[-2.21, -3.063, 5.693], [-1.319, 0.344, 5.693], [-6.806, -1.861, 5.5], [-5.915, 1.546, 5.5], [-3.703, -0.853, 5.622], [-4.594, -4.26, 5.622], [-5.654, -0.342, 7.372], [-6.545, -3.749, 7.372], [-1.193, -1.508, 7.392], [-2.084, -4.915, 7.392], [-4.157, -2.554, 7.321], [-3.267, 0.853, 7.321], [-2.233, -3.056, 9.174], [-1.342, 0.351, 9.174], [-6.643, -1.903, 9.174], [-5.752, 1.504, 9.174], [-3.708, -0.85, 9.174], [-4.599, -4.257, 9.174], [-5.633, -0.351, 10.976], [-6.525, -3.755, 10.951], [-1.204, -1.497, 10.948], [-2.104, -4.926, 10.951], [-4.149, -2.549, 10.942], [-3.244, 0.845, 10.96], [-2.228, -3.054, 12.679], [-1.32, 0.328, 12.755], [-6.698, -1.91, 12.768], [-5.782, 1.524, 12.756], [-3.696, -0.857, 12.801], [-4.611, -4.236, 12.754], [-5.643, -0.354, 14.432], [-6.521, -3.751, 14.498], [-1.19, -1.718, 14.617], [-2.158, -4.767, 14.542], [-4.077, -2.603, 14.53], [-3.25, 0.906, 14.465], [-12.012, -7.621, 16.31], [-9.136, -3.154, 15.776], [-12.982, -5.246, 16.539], [-14.114, -2.387, 16.627], [-11.66, -2.968, 16.823], [-10.489, -5.419, 16.962], [-12.758, -0.367, 17.191], [-9.384, -8.016, 16.865], [-12.095, -1.74, 19.306], [-11.073, -4.187, 19.261], [-15.056, -5.858, 19.342], [-10.002, -6.816, 19.236], [-9.638, -2.106, 18.646], [-8.552, -4.634, 19.112], [-12.476, -6.357, 19.036], [-13.557, -3.802, 18.879], [-11.409, -7.397, 21.44], [-8.555, -3.138, 21.44], [-12.481, -4.842, 21.44], [-13.553, -2.287, 21.44], [-11.054, -2.713, 21.44], [-9.982, -5.268, 21.44], [-13.908, -6.971, 21.44], [-14.98, -4.416, 21.44], [-11.172, -1.254, 23.656], [-10.1, -3.809, 23.656], [-14.025, -5.512, 23.656], [-9.027, -6.364, 23.656], [-10.454, -8.493, 23.656], [-13.671, -0.828, 23.656], [-11.526, -5.938, 23.656], [-12.598, -3.383, 23.656]]}, "notes_on_the_results": {"warnings": ["In every placing that PET-MAD tried, some atom left its layer, so this interface is not abrupt."]}, "run_times": ["search of a film's placings with PET-MAD (68 atoms): 57 s on 16 vCPUs (AMD EPYC).", "r²SCAN+rVV10 relaxation of a slab, 5 runs (32 to 68 atoms): 46 to 328 s each on 16 vCPUs (AMD EPYC, Intel Xeon)."]}